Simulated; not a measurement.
{"formula": "Ca2P", "space_group": "I4/mmm", "property": "optical response and colour of a metal", "method": {"name": "r²SCAN+rVV10", "program": "dft", "known_error": "In our tests on 21 metals, its reflectance near 633 nm missed the measured one by 4 percentage points in the median, but by 19 to 28 in copper, TiN and AuAl₂, and in an earlier test by 38 in VN."}, "notes": ["The spectrum is that of independent particles, without local fields or spin–orbit coupling. The free electrons' damping isn't calculated, but taken as 0.1 eV. The transitions between bands are smeared by 0.1 eV, and their lifetimes, which would smooth peaks and dips, are left out.", "A reflectance is a flat surface's at normal incidence, and the colour is that of its mirror reflection in daylight. They and ε are means over polarisations. The film is free-standing and has that mean ε, and the sunlight is AM1.5G. The sphere is far smaller than the wavelength, and a value for a range is a mean over photon energy. The dip is the lowest clear local minimum from 390 to 750 nm, and its place is only rough."], "caution": "Some of these results are doubtful; see the notes after them.", "values": {"unscreened_plasma_energy_of_free_electrons_eV": null, "polarisation_of_plasmon_and_onset": "none, as they are those of the mean ε", "lowest_plasmon_eV": null, "interband_onset_eV": null, "reflectance_percent": {"450 nm": 30, "550 nm": 24, "633 nm": 26, "650 nm": 27}, "permittivity_at_633_nm": {"ε1": 7.3, "ε2": 4.7}, "dip_in_reflectance": {"wavelength_nm": 580, "reflectance_percent": 22}, "interband_ε2": {"0.5 eV": 2.6, "0.75 eV": 2.7, "1 eV": 2.7, "1.25 eV": 2.9, "1.5 eV": 4.0, "2 eV": 4.4, "3 eV": 6.7, "5 eV": 7.0}, "colour_CIELAB": {"L*": 57, "a*": 3, "b*": -9, "C*": 9}, "sunlight_absorbed_by_an_opaque_piece_percent": 72, "daylight_through_a_10_nm_film_percent": 66, "width_of_hyperbolic_range_eV": 0.0, "absorption_of_a_small_sphere_in_water_um2_per_um3": {"400 to 700 nm": 5.7, "700 to 1350 nm": 2.9}, "mean_interband_ε2_from_800_to_2500_nm": 2.9}, "structure": {"cell": {"a": 4.442, "c": 15.423}, "sites": [["Ca", "4c", 0, 0.5, 0], ["Ca", "4e", 0, 0, 0.1802], ["P", "4e", 0, 0, 0.3661]], "relaxed_in": "r²SCAN+rVV10", "starting_structure": "a calculated one from the Open Quantum Materials Database"}, "ground_state": {"method": "r²SCAN+rVV10", "program": "dft", "energy_above_hull_meV_per_atom": 71, "magnetic_order": "none"}, "notes_on_the_results": {"notes": ["In this method it is a semimetal, whose few free carriers depend on how the Fermi level is smeared. Their plasma energy comes out about 0.9 eV (1.1 across c and 0.3 along c), which is too rough to count as a value, and the plasmon gets none either.", "Up to 8 eV, the mean ε₂ of the transitions between bands has local peaks of 4.6 at 1.8 eV and 15 at 3.5 eV. It is already over 1 at 0.3 eV, the lowest energy that is looked at, so no onset is given.", "At 633 nm, depending on the polarisation, it reflects 28% across c and 22% along c, a contrast of 6 points.", "Between 0.5 and 5 eV, a small sphere of it in water absorbs with its most prominent peak at 2.00 eV, where its cross-section for each volume is 7.7 μm² per μm³ and ε is 4.6 + 3.9i for the polarisation that absorbs most. By 5 eV that cross-section has risen further, to 56. The sphere's plasmon needs ε₁ near −3.5 and a small ε₂.", "From 5.77 eV to 6.86 eV, ε₁ is negative for one polarisation and positive for another, and that is the widest of several such stretches. But to count as hyperbolic it has to be larger in size than ε₂ in both, and no such range is 0.05 eV wide. Within that stretch it comes nearest at 6.03 eV, where ε is −1.5 + 6.2i across c and 1.1 + 4.8i along c."]}, "run_times": {"this_property": ["r²SCAN+rVV10 single point with independent-particle optics (6 atoms, 400 k-points, 200-point k-mesh for the optics, 88 bands, k·p interpolation between the k-points): 42 s on 4 vCPUs (Intel Xeon)."]}}